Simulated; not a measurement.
{"formula": "SrSnO3", "space_group": "Pnma", "property": "elastic stiffness", "method": {"name": "r²SCAN, from the stresses under strains of about 1% with the atoms relaxed, at 0 K", "program": "dft", "known_error": "In our tests of r²SCAN on semiconductors and insulators without moments, the bulk modulus was typically 6% from the measured one (167 crystals), and the shear modulus 4%, mostly too high (57)."}, "notes": ["The constants are the independent ones, in Voigt's notation, with x along a and y in the plane of a and b.", "The first three moduli are a polycrystal's, as Hill's means of Reuss's and Voigt's bounds, and they give the sound speeds and the Debye temperature. The hydrostatic bulk modulus is a single crystal's, in the limit of zero pressure. The minimum conductivity is Cahill's estimate of what vibrations alone would carry in the same solid fully disordered, at high temperature, and isn't the crystal's.", "An elastically stable crystal can still have unstable vibrations.", "The values leave out spin–orbit coupling.", "The remaining notes are on the crystal's structure and ground state.", "The gap in r²SCAN is typically 20 to 30% too narrow, by our tests."], "values": {"bulk_modulus_GPa": 162, "shear_modulus_GPa": 85.6, "young_modulus_GPa": 218, "poisson_ratio": 0.28, "elastically_stable": true, "elastic_constants_GPa": {"C11": 269, "C12": 97.4, "C13": 109, "C22": 274, "C23": 117, "C33": 271, "C44": 89.2, "C55": 81.1, "C66": 95.9}, "density_g_per_cm3": 6.37, "hydrostatic_bulk_modulus_GPa": 162, "bulk_modulus_bounds_GPa": [162, 162], "shear_modulus_bounds_GPa": [85.3, 85.9], "universal_anisotropy_index": 0.04, "bulk_over_shear_modulus": 1.89, "young_moduli_along_x_y_z_GPa": [214, 212, 201], "linear_compressibilities_along_x_y_z_per_TPa": [2.2, 2.04, 1.93], "longitudinal_sound_speed_km_per_s": 6.58, "transverse_sound_speed_km_per_s": 3.67, "mean_sound_speed_km_per_s": 4.08, "debye_temperature_K": 514, "minimum_lattice_thermal_conductivity_W_per_m_K": 1.4}, "measured": ["Measured: density 6.56 g/cm³ (orthorhombic, powder, X-ray density).", "Measured: density 6.434 g/cm³ (perovskite, from unit-cell volume)."], "structure": {"cell": {"a": 5.73, "b": 8.09, "c": 5.72}, "sites": [["Sr", "4c", 0.0272, 0.25, 0.4945], ["Sn", "4a", 0, 0, 0], ["O", "4c", 0.4863, 0.25, 0.5671], ["O", "8d", 0.217, 0.5353, 0.7166]], "relaxed_in": "r²SCAN", "starting_structure": "a measured one from the Crystallography Open Database"}, "ground_state": {"method": "r²SCAN", "program": "dft", "energy_above_hull_meV_per_atom": 0, "magnetic_order": "none"}, "run_times": {"this_property": ["r²SCAN relaxation in a fixed cell for the elastic constants, 7 runs (20 atoms, 72 k-points): from 16 s (4 steps) to 53 s (5 steps) on 16 vCPUs (AMD EPYC), summing to 2.9 min."]}}